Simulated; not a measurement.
{"material": "TiN(001) on Ti-ended Ti₃AlC₂(0001) (312 MAX structure)", "family": "metal films on conducting carbides and nitrides", "design": {"metal": "TiN(001)", "substrate": "Ti3AlC2(0001):Ti"}, "interface": "TiN(001) on Ti-ended Ti₃AlC₂(0001) (312 MAX structure)", "metal_structure": "rock salt", "model": "A clean film on a clean face, at 0 K. It is strained to a common cell with at least six of its atoms to a layer, and never to a smaller one or a multiple of that, even where the two lattices match, so it usually meets the face at many different sites. The work of adhesion is the work to part them, or twice the metal's surface energy if that is less. The contact angle follows from it by the Young–Dupré equation.", "method": "r²SCAN+rVV10 with PAW at 450 eV, in the DFT code. The learned potential PET-MAD searched for the face's reconstruction and the film's placing, and DFT relaxed the lowest that it found, with the ceramic's lower half held and the film's outer layers rigid. There is no dipole correction. Each material's crystal and surface energy, and an insulator's band edges, were calculated once beforehand, and aren't among this design's timed runs.", "check_against_measurements": {"summary": "The work of adhesion was compared with published wetting, mostly read at second hand (Samsonov 1980, Xiao 1996, Nicholas 1998, Frage 2002, and others). Nearly all is of liquid drops, whose works were divided by 0.78, the median ratio of the liquids' measured tensions to the calculated surface energies. Only six pairs on these crystals were scored, too few for a verdict. Changes between Ag, Cu, Co and Ni on TiN were 0.89 J/m² off, against 1.68 for predicting none. The one change of substrate was 2.7 J/m² off, against a single doubtful angle for Co on ZrN, so the least change is supported only for a change of metal. On TiN and TiC, Ag, Cu, Co and Sn came out 0.5 to 1.2 J/m² too high. Pairs that reacted in the laboratory or were disputed were left out, though some are allowed here, such as Co on TiC. The angle was not scored, and the height is unchecked. Those six are all on the rock salt structure. Two that were found later, Cu on Mo₂C and Ag on Ti₂SnC, were missed by 0.1 and 0.2 J/m². The second was calculated to wet fully, so its value is just twice silver's surface energy. The other structures are unchecked, as are films of Sb, Bi and compounds.", "properties": {"work of adhesion": {"bar": "missed, with an error in a change of 1.30 J/m² where at most 0.45 was allowed, on 4 independent changes where 8 were needed", "least_change_taken_as_resolved": "1.5 J/m²"}}}, "warnings": ["This face's ending names its highest atoms, or an ionic crystal's highest cation, which needn't make up its whole outer plane.", "The film is perfectly ordered, and none of its elements is let gather at a face. Its contact angle is only formal."], "caution": "Some of these results are doubtful; see the notes after them.", "work_of_adhesion_J_per_m2": 2.83, "work_to_part_J_per_m2": 2.83, "work_to_part_before_sides_relax_J_per_m2": 3.86, "work_to_part_by_PET_MAD_J_per_m2": 2.42, "given_back_as_sides_relax_J_per_m2": {"film": 0.83, "ceramic": 0.2}, "contact_angle_degrees": 54, "metal_surface_energy_J_per_m2": 1.78, "ceramic_surface_energy_mean_of_both_faces_J_per_m2": 2.29, "first_layer_above_highest_ceramic_atom_angstrom": 2.15, "first_layer_to_nearest_ceramic_atom": {"N–Ti": {"least_angstrom": 2.12, "mean_angstrom": 2.36, "film_atoms": 11, "film_atoms_near_the_least": 8, "near_means_within_angstrom": 0.35}, "N–C": {"least_angstrom": 2.98, "mean_angstrom": 3.41, "film_atoms": 11, "film_atoms_near_the_least": 5, "near_means_within_angstrom": 0.35}, "N–Al": {"least_angstrom": 8.41, "mean_angstrom": 9.18, "film_atoms": 11, "film_atoms_near_the_least": 2, "near_means_within_angstrom": 0.35}, "Ti–Ti": {"least_angstrom": 2.59, "mean_angstrom": 2.73, "film_atoms": 11, "film_atoms_near_the_least": 11, "near_means_within_angstrom": 0.35}, "Ti–C": {"least_angstrom": 3.49, "mean_angstrom": 3.67, "film_atoms": 11, "film_atoms_near_the_least": 10, "near_means_within_angstrom": 0.35}, "Ti–Al": {"least_angstrom": 9.44, "mean_angstrom": 9.5, "film_atoms": 11, "film_atoms_near_the_least": 11, "near_means_within_angstrom": 0.35}}, "in_the_top_angstrom_of_a_cell_of_the_bare_face": "1 Ti", "area_angstrom2": 97.6, "film_principal_strains": [0.0255, -0.0311], "angle_as_laid_between_film_shortest_in_plane_bond_and_face_shortest_repeat_degrees": 3.2, "k_mesh": [3, 3, 1], "crystals": ["Ti₃AlC₂ is indexed in P63/mmc, with a = 3.064 Å, c = 18.600 Å, as DFT relaxed it. It started from the Materials Project's entry mp-3747, which PET-MAD relaxed first."], "structure_relaxed_by_PET_MAD": {"cell_angstrom": [[4.596, 7.96, 0.0], [-10.724, 2.653, 0.0], [0.0, 0.0, 36.014]], "elements": ["Ti", "Ti", "Ti", "Ti", "Ti", "Ti", "Ti", "Ti", "Ti", "Ti", "Ti", "Ti", "C", "C", "C", "C", "C", "C", "C", "C", "C", "C", "C", "C", "Ti", "Ti", "Ti", "Ti", "Ti", "Ti", "Ti", "Ti", "Ti", "Ti", "Ti", "Ti", "C", "C", "C", "C", "C", "C", "C", "C", "C", "C", "C", "C", "Ti", "Ti", "Ti", "Ti", "Ti", "Ti", "Ti", "Ti", "Ti", "Ti", "Ti", "Ti", "Al", "Al", "Al", "Al", "Al", "Al", "Al", "Al", "Al", "Al", "Al", "Al", "Ti", "Ti", "Ti", "Ti", "Ti", "Ti", "Ti", "Ti", "Ti", "Ti", "Ti", "Ti", "C", "C", "C", "C", "C", "C", "C", "C", "C", "C", "C", "C", "Ti", "Ti", "Ti", "Ti", "Ti", "Ti", "Ti", "Ti", "Ti", "Ti", "Ti", "Ti", "C", "C", "C", "C", "C", "C", "C", "C", "C", "C", "C", "C", "Ti", "Ti", "Ti", "Ti", "Ti", "Ti", "Ti", "Ti", "Ti", "Ti", "Ti", "Ti", "Al", "Al", "Al", "Al", "Al", "Al", "Al", "Al", "Al", "Al", "Al", "Al", "Ti", "Ti", "Ti", "Ti", "Ti", "Ti", "Ti", "Ti", "Ti", "Ti", "Ti", "N", "N", "N", "N", "N", "N", "N", "N", "N", "N", "N", "Ti", "Ti", "Ti", "Ti", "Ti", "Ti", "Ti", "Ti", "Ti", "Ti", "Ti", "N", "N", "N", "N", "N", "N", "N", "N", "N", "N", "N", "Ti", "Ti", "Ti", "Ti", "Ti", "Ti", "Ti", "Ti", "Ti", "Ti", "Ti", "N", "N", "N", "N", "N", "N", "N", "N", "N", "N", "N", "Ti", "Ti", "Ti", "Ti", "Ti", "Ti", "Ti", "Ti", "Ti", "Ti", "Ti", "N", "N", "N", "N", "N", "N", "N", "N", "N", "N", "N"], "positions_angstrom": [[-7.803, 6.142, 21.866], [-4.504, 6.092, 21.897], [-1.398, 6.351, 21.753], [-9.32, 3.424, 21.816], [-6.19, 3.6, 21.905], [-2.942, 3.549, 21.804], [-0.045, 3.734, 21.651], [-6.143, 8.632, 21.9], [-3.033, 8.797, 21.83], [-0.075, 8.955, 21.923], [-1.47, 0.774, 21.822], [1.459, 6.242, 21.794], [-6.153, 6.965, 20.794], [-3.074, 7.067, 20.699], [0.031, 7.177, 20.655], [-7.737, 4.386, 20.78], [-4.575, 4.387, 20.773], [-1.546, 4.488, 20.634], [1.528, 4.458, 20.674], [-4.645, 9.65, 20.76], [-6.154, 1.812, 20.745], [-3.03, 1.762, 20.795], [-0.028, 1.785, 20.748], [3.09, 7.018, 20.745], [-4.616, 7.925, 19.462], [-1.535, 7.998, 19.414], [1.542, 7.987, 19.441], [-6.146, 5.277, 19.478], [-3.078, 5.314, 19.424], [0.002, 5.354, 19.355], [3.064, 5.29, 19.444], [-7.682, 2.637, 19.468], [-4.596, 2.652, 19.482], [-1.541, 2.631, 19.424], [1.51, 2.624, 19.434], [-0.011, -0.032, 19.456], [-7.668, 6.172, 18.148], [-4.617, 6.176, 18.142], [-1.542, 6.207, 18.105], [-9.204, 3.523, 18.143], [-6.14, 3.524, 18.161], [-3.075, 3.535, 18.134], [-0.007, 3.539, 18.117], [-6.134, 8.826, 18.141], [-3.082, 8.84, 18.138], [-0.0, 8.856, 18.131], [-1.531, 0.881, 18.129], [1.54, 6.198, 18.114], [-6.14, 7.058, 17.063], [-3.083, 7.075, 17.052], [-0.001, 7.087, 17.038], [-7.668, 4.409, 17.069], [-4.614, 4.411, 17.065], [-1.543, 4.421, 17.047], [1.532, 4.414, 17.051], [-4.608, 9.72, 17.065], [-6.139, 1.771, 17.062], [-3.072, 1.773, 17.053], [-0.004, 1.765, 17.056], [3.065, 7.072, 17.053], [-4.607, 7.958, 14.768], [-1.541, 7.968, 14.766], [1.532, 7.965, 14.764], [-6.136, 5.3, 14.771], [-3.078, 5.305, 14.767], [-0.002, 5.307, 14.763], [3.063, 5.302, 14.767], [-7.666, 2.654, 14.771], [-4.606, 2.657, 14.77], [-1.537, 2.654, 14.765], [1.533, 2.649, 14.768], [-0.001, -0.002, 14.766], [-6.128, 7.076, 12.473], [-3.064, 7.076, 12.473], [0.0, 7.076, 12.473], [-7.66, 4.422, 12.473], [-4.596, 4.422, 12.473], [-1.532, 4.422, 12.473], [1.532, 4.422, 12.473], [-4.596, 9.729, 12.473], [-6.128, 1.769, 12.473], [-3.064, 1.769, 12.473], [0.0, 1.769, 12.473], [3.064, 7.076, 12.473], [-7.66, 6.191, 11.401], [-4.596, 6.191, 11.401], [-1.532, 6.191, 11.401], [-9.192, 3.538, 11.401], [-6.128, 3.538, 11.401], [-3.064, 3.538, 11.401], [-0.0, 3.538, 11.401], [-6.128, 8.845, 11.401], [-3.064, 8.845, 11.401], [-0.0, 8.845, 11.401], [-1.532, 0.884, 11.401], [1.532, 6.191, 11.401], [-4.596, 7.96, 10.104], [-1.532, 7.96, 10.104], [1.532, 7.96, 10.104], [-6.128, 5.307, 10.104], [-3.064, 5.307, 10.104], [-0.0, 5.307, 10.104], [3.064, 5.307, 10.104], [-7.66, 2.653, 10.104], [-4.596, 2.653, 10.104], [-1.532, 2.653, 10.104], [1.532, 2.653, 10.104], [-0.0, 0.0, 10.104], [-6.128, 7.076, 8.824], [-3.064, 7.076, 8.824], [-0.0, 7.076, 8.824], [-7.66, 4.422, 8.824], [-4.596, 4.422, 8.824], [-1.532, 4.422, 8.824], [1.532, 4.422, 8.824], [-4.596, 9.729, 8.824], [-6.128, 1.769, 8.824], [-3.064, 1.769, 8.824], [-0.0, 1.769, 8.824], [3.064, 7.076, 8.824], [-7.66, 6.191, 7.735], [-4.596, 6.191, 7.735], [-1.532, 6.191, 7.735], [-9.192, 3.538, 7.735], [-6.128, 3.538, 7.735], [-3.064, 3.538, 7.735], [-0.0, 3.538, 7.735], [-6.128, 8.845, 7.735], [-3.064, 8.845, 7.735], [-0.0, 8.845, 7.735], [-1.532, 0.884, 7.735], [1.532, 6.191, 7.735], [-4.596, 7.96, 5.5], [-1.532, 7.96, 5.5], [1.532, 7.96, 5.5], [-6.128, 5.307, 5.5], [-3.064, 5.307, 5.5], [-0.0, 5.307, 5.5], [3.064, 5.307, 5.5], [-7.66, 2.653, 5.5], [-4.596, 2.653, 5.5], [-1.532, 2.653, 5.5], [1.532, 2.653, 5.5], [4.596, 7.96, 5.5], [-6.173, 10.108, 24.257], [2.329, 9.536, 24.273], [0.217, 7.432, 24.195], [-1.824, 9.696, 24.245], [-3.829, 11.963, 24.278], [-6.01, 14.1, 24.268], [0.316, 11.687, 24.247], [-1.673, 13.867, 24.242], [-8.264, 8.063, 24.235], [2.538, 13.574, 24.201], [-4.194, 7.884, 24.242], [-8.352, 10.119, 23.935], [0.277, 9.537, 24.118], [-1.71, 7.816, 23.234], [-3.999, 9.911, 23.946], [-6.089, 12.107, 23.931], [2.446, 11.566, 24.031], [-1.758, 11.758, 24.102], [-3.788, 14.009, 24.062], [0.018, 5.384, 23.175], [0.429, 13.797, 24.08], [-6.225, 8.038, 24.109], [-6.24, 7.981, 26.282], [-8.357, 10.114, 26.235], [0.145, 5.544, 26.373], [-1.928, 7.687, 26.38], [-3.998, 9.886, 26.242], [-6.107, 12.062, 26.253], [0.269, 9.595, 26.259], [-1.782, 11.798, 26.274], [-3.877, 14.001, 26.252], [2.523, 11.581, 26.234], [0.453, 13.764, 26.25], [-6.175, 10.018, 26.292], [2.444, 9.518, 26.282], [0.226, 7.57, 26.284], [-1.86, 9.746, 26.292], [-3.939, 11.941, 26.288], [-6.035, 14.111, 26.258], [0.368, 11.681, 26.278], [-1.709, 13.867, 26.282], [-8.39, 8.077, 26.29], [2.585, 13.615, 26.268], [-4.095, 7.841, 26.294], [-6.177, 10.003, 28.401], [2.458, 9.52, 28.401], [0.229, 7.591, 28.401], [-1.86, 9.762, 28.401], [-3.949, 11.933, 28.401], [-6.038, 14.104, 28.401], [0.369, 11.692, 28.401], [-1.72, 13.862, 28.401], [-8.405, 8.073, 28.401], [2.597, 13.621, 28.401], [-4.088, 7.832, 28.401], [-8.336, 10.124, 28.401], [0.299, 9.641, 28.401], [-1.929, 7.711, 28.401], [-4.018, 9.882, 28.401], [-6.107, 12.053, 28.401], [2.527, 11.571, 28.401], [-1.79, 11.812, 28.401], [-3.879, 13.983, 28.401], [0.16, 5.54, 28.401], [0.438, 13.742, 28.401], [-6.247, 7.952, 28.401], [-6.247, 7.953, 30.514], [-8.336, 10.124, 30.514], [0.16, 5.54, 30.514], [-1.929, 7.711, 30.514], [-4.018, 9.882, 30.514], [-6.107, 12.053, 30.514], [0.299, 9.641, 30.514], [-1.79, 11.812, 30.514], [-3.879, 13.983, 30.514], [2.527, 11.571, 30.514], [0.438, 13.742, 30.514], [-6.177, 10.003, 30.514], [2.458, 9.52, 30.514], [0.229, 7.591, 30.514], [-1.86, 9.762, 30.514], [-3.949, 11.933, 30.514], [-6.038, 14.104, 30.514], [0.369, 11.692, 30.514], [-1.72, 13.862, 30.514], [-8.405, 8.073, 30.514], [2.597, 13.621, 30.514], [-4.088, 7.832, 30.514]]}, "structure_relaxed_by_DFT": {"cell_angstrom": [[4.596, 7.96, 0.0], [-10.724, 2.653, 0.0], [0.0, 0.0, 36.014]], "elements": ["Ti", "Ti", "Ti", "Ti", "Ti", "Ti", "Ti", "Ti", "Ti", "Ti", "Ti", "Ti", "C", "C", "C", "C", "C", "C", "C", "C", "C", "C", "C", "C", "Ti", "Ti", "Ti", "Ti", "Ti", "Ti", "Ti", "Ti", "Ti", "Ti", "Ti", "Ti", "C", "C", "C", "C", "C", "C", "C", "C", "C", "C", "C", "C", "Ti", "Ti", "Ti", "Ti", "Ti", "Ti", "Ti", "Ti", "Ti", "Ti", "Ti", "Ti", "Al", "Al", "Al", "Al", "Al", "Al", "Al", "Al", "Al", "Al", "Al", "Al", "Ti", "Ti", "Ti", "Ti", "Ti", "Ti", "Ti", "Ti", "Ti", "Ti", "Ti", "Ti", "C", "C", "C", "C", "C", "C", "C", "C", "C", "C", "C", "C", "Ti", "Ti", "Ti", "Ti", "Ti", "Ti", "Ti", "Ti", "Ti", "Ti", "Ti", "Ti", "C", "C", "C", "C", "C", "C", "C", "C", "C", "C", "C", "C", "Ti", "Ti", "Ti", "Ti", "Ti", "Ti", "Ti", "Ti", "Ti", "Ti", "Ti", "Ti", "Al", "Al", "Al", "Al", "Al", "Al", "Al", "Al", "Al", "Al", "Al", "Al", "Ti", "Ti", "Ti", "Ti", "Ti", "Ti", "Ti", "Ti", "Ti", "Ti", "Ti", "N", "N", "N", "N", "N", "N", "N", "N", "N", "N", "N", "Ti", "Ti", "Ti", "Ti", "Ti", "Ti", "Ti", "Ti", "Ti", "Ti", "Ti", "N", "N", "N", "N", "N", "N", "N", "N", "N", "N", "N", "Ti", "Ti", "Ti", "Ti", "Ti", "Ti", "Ti", "Ti", "Ti", "Ti", "Ti", "N", "N", "N", "N", "N", "N", "N", "N", "N", "N", "N", "Ti", "Ti", "Ti", "Ti", "Ti", "Ti", "Ti", "Ti", "Ti", "Ti", "Ti", "N", "N", "N", "N", "N", "N", "N", "N", "N", "N", "N"], "positions_angstrom": [[-7.747, 6.171, 21.817], [-4.534, 6.128, 21.852], [-1.405, 6.336, 21.738], [-9.318, 3.455, 21.779], [-6.168, 3.627, 21.87], [-2.954, 3.566, 21.782], [-0.027, 3.721, 21.654], [-6.131, 8.68, 21.845], [-3.035, 8.789, 21.796], [-0.051, 8.966, 21.878], [-1.455, 0.785, 21.792], [1.476, 6.224, 21.749], [-6.14, 7.013, 20.726], [-3.059, 7.075, 20.677], [0.032, 7.168, 20.647], [-7.72, 4.404, 20.744], [-4.571, 4.417, 20.732], [-1.523, 4.474, 20.627], [1.523, 4.452, 20.649], [-4.623, 9.679, 20.721], [-6.143, 1.817, 20.737], [-3.022, 1.779, 20.758], [-0.017, 1.784, 20.701], [3.083, 7.039, 20.699], [-4.6, 7.941, 19.436], [-1.521, 8.0, 19.396], [1.54, 7.99, 19.417], [-6.133, 5.299, 19.44], [-3.059, 5.33, 19.414], [0.005, 5.35, 19.339], [3.068, 5.304, 19.412], [-7.668, 2.651, 19.447], [-4.59, 2.673, 19.451], [-1.532, 2.641, 19.401], [1.518, 2.642, 19.409], [-0.005, -0.028, 19.414], [-7.66, 6.183, 18.128], [-4.604, 6.19, 18.126], [-1.532, 6.216, 18.1], [-9.197, 3.533, 18.13], [-6.13, 3.538, 18.15], [-3.065, 3.545, 18.124], [0.0, 3.547, 18.104], [-6.125, 8.84, 18.124], [-3.068, 8.851, 18.129], [0.006, 8.865, 18.128], [-1.524, 0.889, 18.118], [1.543, 6.206, 18.104], [-6.13, 7.072, 17.049], [-3.071, 7.084, 17.043], [0.006, 7.1, 17.021], [-7.657, 4.417, 17.059], [-4.601, 4.424, 17.056], [-1.538, 4.43, 17.034], [1.541, 4.423, 17.033], [-4.594, 9.727, 17.051], [-6.128, 1.784, 17.053], [-3.068, 1.779, 17.045], [0.004, 1.77, 17.038], [3.068, 7.079, 17.035], [-4.602, 7.963, 14.763], [-1.535, 7.971, 14.761], [1.537, 7.97, 14.757], [-6.131, 5.304, 14.766], [-3.074, 5.309, 14.762], [0.002, 5.31, 14.758], [3.068, 5.309, 14.76], [-7.658, 2.656, 14.765], [-4.598, 2.657, 14.764], [-1.534, 2.654, 14.76], [1.541, 2.65, 14.761], [0.005, 0.001, 14.76], [-6.128, 7.076, 12.473], [-3.064, 7.076, 12.473], [0.0, 7.076, 12.473], [-7.66, 4.422, 12.473], [-4.596, 4.422, 12.473], [-1.532, 4.422, 12.473], [1.532, 4.422, 12.473], [-4.596, 9.729, 12.473], [-6.128, 1.769, 12.473], [-3.064, 1.769, 12.473], [0.0, 1.769, 12.473], [3.064, 7.076, 12.473], [-7.66, 6.191, 11.401], [-4.596, 6.191, 11.401], [-1.532, 6.191, 11.401], [-9.192, 3.538, 11.401], [-6.128, 3.538, 11.401], [-3.064, 3.538, 11.401], [-0.0, 3.538, 11.401], [-6.128, 8.845, 11.401], [-3.064, 8.845, 11.401], [-0.0, 8.845, 11.401], [-1.532, 0.884, 11.401], [1.532, 6.191, 11.401], [-4.596, 7.96, 10.104], [-1.532, 7.96, 10.104], [1.532, 7.96, 10.104], [-6.128, 5.307, 10.104], [-3.064, 5.307, 10.104], [-0.0, 5.307, 10.104], [3.064, 5.307, 10.104], [-7.66, 2.653, 10.104], [-4.596, 2.653, 10.104], [-1.532, 2.653, 10.104], [1.532, 2.653, 10.104], [-0.0, 0.0, 10.104], [-6.128, 7.076, 8.824], [-3.064, 7.076, 8.824], [0.0, 7.076, 8.824], [-7.66, 4.422, 8.824], [-4.596, 4.422, 8.824], [-1.532, 4.422, 8.824], [1.532, 4.422, 8.824], [-4.596, 9.729, 8.824], [-6.128, 1.769, 8.824], [-3.064, 1.769, 8.824], [0.0, 1.769, 8.824], [3.064, 7.076, 8.824], [-7.66, 6.191, 7.735], [-4.596, 6.191, 7.735], [-1.532, 6.191, 7.735], [-9.192, 3.538, 7.735], [-6.128, 3.538, 7.735], [-3.064, 3.538, 7.735], [-0.0, 3.538, 7.735], [-6.128, 8.845, 7.735], [-3.064, 8.845, 7.735], [-0.0, 8.845, 7.735], [-1.532, 0.884, 7.735], [1.532, 6.191, 7.735], [-4.596, 7.96, 5.5], [-1.532, 7.96, 5.5], [1.532, 7.96, 5.5], [-6.128, 5.307, 5.5], [-3.064, 5.307, 5.5], [-0.0, 5.307, 5.5], [3.064, 5.307, 5.5], [-7.66, 2.653, 5.5], [-4.596, 2.653, 5.5], [-1.532, 2.653, 5.5], [1.532, 2.653, 5.5], [4.596, 7.96, 5.5], [-6.17, 10.113, 24.2], [2.318, 9.549, 24.216], [0.216, 7.44, 24.163], [-1.836, 9.694, 24.211], [-3.817, 11.961, 24.226], [-5.988, 14.065, 24.226], [0.303, 11.674, 24.195], [-1.675, 13.837, 24.191], [-8.261, 8.049, 24.175], [2.502, 13.55, 24.148], [-4.211, 7.872, 24.191], [-8.362, 10.122, 23.899], [0.265, 9.526, 24.1], [-1.732, 7.791, 23.242], [-3.988, 9.894, 23.936], [-6.085, 12.086, 23.92], [2.432, 11.56, 24.023], [-1.755, 11.75, 24.09], [-3.796, 14.001, 24.032], [0.054, 5.367, 23.172], [0.418, 13.786, 24.058], [-6.23, 8.033, 24.068], [-6.241, 7.975, 26.235], [-8.363, 10.107, 26.205], [0.142, 5.547, 26.352], [-1.93, 7.681, 26.35], [-4.0, 9.875, 26.215], [-6.1, 12.045, 26.246], [0.267, 9.588, 26.222], [-1.778, 11.789, 26.25], [-3.868, 13.996, 26.222], [2.516, 11.578, 26.21], [0.459, 13.761, 26.216], [-6.18, 10.013, 26.254], [2.447, 9.512, 26.235], [0.224, 7.563, 26.244], [-1.86, 9.734, 26.247], [-3.935, 11.932, 26.245], [-6.037, 14.112, 26.212], [0.36, 11.675, 26.242], [-1.706, 13.856, 26.25], [-8.387, 8.068, 26.239], [2.581, 13.612, 26.221], [-4.101, 7.833, 26.25], [-6.177, 9.996, 28.366], [2.458, 9.513, 28.366], [0.229, 7.584, 28.366], [-1.86, 9.755, 28.366], [-3.949, 11.926, 28.366], [-6.038, 14.097, 28.366], [0.368, 11.684, 28.366], [-1.721, 13.855, 28.366], [-8.406, 8.066, 28.366], [2.597, 13.614, 28.366], [-4.088, 7.825, 28.366], [-8.336, 10.116, 28.366], [0.299, 9.634, 28.366], [-1.93, 7.704, 28.366], [-4.019, 9.875, 28.366], [-6.108, 12.046, 28.366], [2.527, 11.564, 28.366], [-1.79, 11.805, 28.366], [-3.879, 13.976, 28.366], [0.16, 5.533, 28.366], [0.438, 13.735, 28.366], [-6.247, 7.945, 28.366], [-6.247, 7.946, 30.479], [-8.336, 10.116, 30.479], [0.16, 5.533, 30.479], [-1.93, 7.704, 30.479], [-4.019, 9.875, 30.479], [-6.108, 12.046, 30.479], [0.299, 9.634, 30.479], [-1.79, 11.805, 30.479], [-3.879, 13.976, 30.479], [2.527, 11.564, 30.479], [0.438, 13.735, 30.479], [-6.177, 9.996, 30.479], [2.458, 9.513, 30.479], [0.229, 7.584, 30.479], [-1.86, 9.755, 30.479], [-3.949, 11.926, 30.479], [-6.038, 14.097, 30.479], [0.368, 11.684, 30.479], [-1.721, 13.855, 30.479], [-8.406, 8.066, 30.479], [2.597, 13.614, 30.479], [-4.088, 7.825, 30.479]]}, "notes_on_the_results": {"warnings": ["The first layer has been pulled out of shape. For 2 of its 11 N, the nearest atom of the film's other layers is 3.12 to 3.19 Å away, against 2.11 Å as it was laid. Parting the film just behind that layer wasn't calculated."]}, "run_times": ["search of a film's placings with PET-MAD (232 atoms): 199 s on 16 vCPUs (AMD EPYC).", "r²SCAN+rVV10 relaxation of a slab (232 atoms): 319 s on 60 vCPUs (AMD EPYC).", "r²SCAN+rVV10 relaxation of a slab, 4 runs (88 to 144 atoms): 70 to 890 s each on 16 vCPUs (AMD EPYC)."]}